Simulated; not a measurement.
{"formula": "NiWO4", "space_group": "P2/c", "property": "the gap and the moments in a hybrid functional", "method": {"name": "a hybrid functional, starting from the crystal as relaxed in r²SCAN+U (U = 2.4 eV on Ni and 3 eV on W)", "program": "dft", "settings": {"hybrid": "PBE0"}, "run_in": "PBE0", "as_run": ["The DFT code calculated the crystal as relaxed in r²SCAN+U, with no atom moved and in its magnetic order, in PBE0, which has 25% exact exchange at every range, with the rest of exchange and correlation from PBE."], "in_general": "Bands and any moments are made self-consistent in the hybrid from the ground state's magnetic order, with atoms held and without spin–orbit coupling. The less a crystal screens, the more exact exchange it needs. In our tests against 125 nonmagnetic solids' measured gaps, HSE06 was mostly nearer where PBE0 gave under 5 eV, which averaged 0.5 too wide. PBE0 was nearer above. Beyond 6.5 eV both fell short. The DFT code gives the levels and the moments, and our own scripts find the band edges among them."}, "notes": ["The DFT code calculated the crystal as relaxed in r²SCAN+U, with no atom moved and in its magnetic order, in PBE0, which has 25% exact exchange at every range, with the rest of exchange and correlation from PBE."], "values": {"band_gap_by_PBE0_in_eV": 4.74}, "structure": {"cell": {"a": 4.611, "b": 5.674, "c": 4.918, "beta": 89.97}, "sites": [["Ni", "2e", 0, 0.1581, 0.25], ["W", "2f", 0.5, 0.6799, 0.25], ["O", "4g", 0.2421, 0.1227, 0.5967], ["O", "4g", 0.2809, 0.392, 0.068]], "relaxed_in": "r²SCAN+U (U = 2.4 eV on Ni and 3 eV on W)", "starting_structure": "a measured one from the Crystallography Open Database"}, "notes_on_the_results": {"notes": ["Band gap (PBE0): 4.74 eV, indirect. The least direct gap is 4.88 eV. That is in the zone of the magnetic cell, which is twice as large as the crystal's primitive cell and folds its bands. r²SCAN+U's own gap is 3.14 eV, and its least direct gap is 3.28 eV.", "Moments in PBE0: Ni 1.72 (1.70 before) μB, with a net moment of 0.00 μB per formula unit."]}, "run_times": {"this_calculation": ["PBE0 single point with band energies (24 atoms, 24 k-points, bands at 9 k-points, spin-polarised): 6.2 min on 16 vCPUs (AMD EPYC)."]}}